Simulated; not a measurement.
{"property": "core-level binding energies and their shifts (XPS)", "surface": "bare W(110)", "species": "SiH4 (silane), after a reaction on the surface. It is split into SiH3 (bonded to the surface's W) and H (bonded to the surface's W). Within the adsorbate 1 Si–H bond opened.", "structure_from": "r²SCAN+rVV10 in our DFT code relaxed it, after a search with a learned potential. That search was for the whole adsorbate and met this product on the way, so other products may lie lower, and the barrier to it wasn't calculated. In that functional it lies at -3.58 eV from the clean slab and the free adsorbate.", "series": ["Core levels of the products of the adsorption of the hydrides of Si, P, S and Cl on bare W(110), changing the element", "Core levels of the products of the adsorption of the chlorosilanes on bare W(110), changing the number of Cl", "Core levels of the products of the adsorption of the methylsilanes on bare W(110), changing the number of methyl groups", "Core levels of the products of the adsorption of the dimethylaminosilanes on bare W(110), changing the number of amino groups", "Core levels of the products of the adsorption of SiHx on bare W(110), changing the number of H", "Core levels of the products of the adsorption of the compounds SiX4 on bare W(110), changing the ligands", "Core levels of the products of the adsorption of the compounds MH4 on bare W(110), changing the central atom M", "Core levels of the products of the adsorption of SiH4 on the close-packed faces of bare metals, changing the metal", "Core levels of the products of the adsorption of SiH4 on the metals, nitrides and oxides that meet in selective deposition, changing the surface"], "slab": "The slab was cut from the bulk crystal, with 4 atomic layers. The lowest 2 are held at the bulk's places. Here its cell has 64 W, Si and 4 H in all, on 1.13 nm², which makes 0.88 of the added species per nm².", "definition": "A binding energy is the energy that takes one electron out of that atom's core shell, with the other electrons relaxed and the nuclei held, as in the main line of an X-ray photoelectron spectrum (XPS). It counts from the Fermi level. For a shift from a gas, the clean face's work function is added. A shift is this line less the other, so that a positive one is a higher binding energy. Its initial-state part is the change in the depth of the shell's Kohn–Sham level without a hole, and its final-state part is the rest, which is negative where the hole is better screened. Satellites, multiplets and vibrations are left out.", "method": "Plane-wave PAW DFT in VASP 6.6.1, in r²SCAN, RPBE and PBEsol, all on that one structure, with a cutoff of 450 eV, real-space projectors, Gaussian smearing of 0.15 eV, a Γ-centred 3×3 mesh, and the Coulomb kernel cut off across the vacuum. The PAW files are W_sv_GW, Si_GW and H. Each energy is the difference of two self-consistent total energies, with and without the hole (ΔSCF). The hole is spherical and has no spin, and the rest of the core is frozen. The runs have no spin. The electron goes to the Fermi level. Our own classical correction, for a charge and its mirror image with the calculated dipole, takes out the repulsion of the hole's periodic images. Charges are Bader's, from critic2, and count the hole's own. They're only a rough guide to a shift, since a hole makes its atom's basin swell, and the border between two atoms of one element moves easily. So a species' gain of Bader electrons overstates what the hole draws from the slab, most of all where its atom is bonded to the surface. A bond here is a distance within about 0.4 Å of the sum of two covalent radii. For H that is 0.3 Å, but one of the species' that bridges to the surface stays bonded until it's about a fifth further off than in the free molecule.", "scale": "The calculation gives only differences, so each functional is made to match one measured line of each element, which no shift depends on: Si 2p3/2 at 107.1 eV in SiH4 gas (our estimate from the 107.3 eV that Ozaki et al., 2016 give for Si 2p, which we take for the doublet's centre); W 4f7/2 at 31.4 eV from the Fermi level in tungsten (as given by the X-Ray Data Booklet).", "known_errors": "Our lab check was on faces of metals, clean and with atoms or small molecules. r²SCAN missed 19 measured shifts of the substrate's own top atoms by 0.07 eV on average, or 20% of their mean size (RPBE by 0.06 eV and PBEsol by 0.06 eV), and by 0.1 at most, and had the right sign in 15 of the 15 of 0.2 eV or more. It missed 34 binding energies by 0.20 eV on average, or 0.05% (RPBE by 0.26 eV and PBEsol by 0.27 eV), and by 0.7 at most. In a change of those from one species or surface to another it missed by 0.29 eV, or 23% of the changes' mean size. That met our own marks. It had no case like this one, with such a species on this sort of substrate, so these values' errors may be larger. On the molecules by which we chose the PAW files, r²SCAN's shifts differed on average from those of all-electron PySCF, whose whole core relaxes, by 0.18 eV for Si (7%; 6 molecules; 0.11 eV in the final-state part alone) and 0.07 eV for W (1%; 4 molecules; 0.03 eV in the final-state part alone). In tests on Al, Cu or Ru, a line moved by 0.02 eV on average and 0.07 at most with the holes twice as far apart, at the same coverage (6 holes, in PBEsol); by 0.01 eV on average and 0.02 at most with a finer k-mesh (6 holes, in PBEsol); by 0.04 eV on average and 0.14 at most with a cutoff of 600 eV and exact projectors (6 holes, in r²SCAN). At the top of a tall species the holes' distance moved one by 0.11 eV. No thicker slab of a metal was tested. No shift of a surface species from a free molecule was checked against measurements, and such a one also has the error of the face's vacuum level. The lines are for this coverage, and include the field of the species in the other cells. In three PBEsol tests outside metals, a quarter of the coverage moved a line by 0.14 to 0.37 eV, or 14 to 27% of the species' change to the vacuum level. A line also depends on its structure: bonds 0.02 Å shorter moved one molecule's Hf 4f by 0.22 eV.", "substrate": {"about": "Its own lines are of a hole in a supercell of 64 atoms of the bulk crystal, at the slab's calculated lattice. The scales' crystals have lattices of their own, so even a pure metal's line can differ a little from the one that sets its scale.", "binding_energy_eV": {"W 4f7/2": {"r²SCAN": 31.39, "RPBE": 31.39, "PBEsol": 31.39}}, "clean_face's_work_function_eV": {"r²SCAN": 4.92, "RPBE": 4.68, "PBEsol": 4.92}, "work_function_with_the_species_in_r²SCAN_eV": 4.72}, "lines": [{"line": "Si 2p3/2", "atom": "Si1", "which_is": "Si in SiH3, bonded to 3 H, and to 3 W of the surface", "atoms_like_it_with_itself": 1, "bond_lengths_ang": {"H": [1.48, 1.76, 1.77], "surface W": [2.47, 2.49, 2.68]}, "height_over_the_clean_face's_outermost_heavy_atom_ang": 1.9, "binding_energy_eV": {"r²SCAN": 99.73, "RPBE": 99.78, "PBEsol": 99.83}, "shifts": [{"from": "free SiH4's Si bonded to 4 H", "eV": {"r²SCAN": -2.46, "RPBE": -2.64, "PBEsol": -2.35}, "initial-state_part_in_r²SCAN_eV": 1.31, "final-state_part_in_r²SCAN_eV": -3.77}], "in_r²SCAN": {"bader_charge_without_and_with_the_hole_e": [1.04, 0.11], "species'_gain_of_bader_electrons_with_the_hole": 1.13, "correction_for_the_hole's_images_already_included_eV": 0.0}}, {"line": "W 4f7/2", "atom": "W2", "which_is": "surface W bonded to H and 10 W, and to Si of the species", "atoms_like_it_with_itself": 3, "bond_lengths_ang": {"H": [1.81], "W": "2.71 to 3.23", "species Si": [2.49]}, "height_over_the_clean_face's_outermost_heavy_atom_ang": 0.1, "binding_energy_eV": {"r²SCAN": 31.11, "RPBE": 31.13, "PBEsol": 31.12}, "shifts": [{"from": "the substrate's own line", "eV": {"r²SCAN": -0.28, "RPBE": -0.26, "PBEsol": -0.27}, "initial-state_part_in_r²SCAN_eV": -0.22, "final-state_part_in_r²SCAN_eV": -0.06}], "in_r²SCAN": {"bader_charge_without_and_with_the_hole_e": [0.17, -0.48], "range_of_the_like_atoms'_initial-state_shifts_from_this_one_eV": [-0.01, 0.22], "correction_for_the_hole's_images_already_included_eV": 0.0}}, {"line": "W 4f7/2", "atom": "W3", "which_is": "surface W bonded to H and 10 W", "atoms_like_it_with_itself": 2, "bond_lengths_ang": {"H": [1.9], "W": "2.69 to 3.16"}, "height_over_the_clean_face's_outermost_heavy_atom_ang": 0.0, "binding_energy_eV": {"r²SCAN": 31.19, "RPBE": 31.19, "PBEsol": 31.19}, "shifts": [{"from": "the substrate's own line", "eV": {"r²SCAN": -0.2, "RPBE": -0.2, "PBEsol": -0.2}, "initial-state_part_in_r²SCAN_eV": -0.1, "final-state_part_in_r²SCAN_eV": -0.1}], "in_r²SCAN": {"bader_charge_without_and_with_the_hole_e": [0.12, -0.46], "range_of_the_like_atoms'_initial-state_shifts_from_this_one_eV": [0.0, 0.11], "correction_for_the_hole's_images_already_included_eV": 0.0}}], "agreement_of_the_functionals": {"shifts_whose_sign_they_agree_on": 3, "shifts_whose_sign_they_disagree_on": 0, "their_mean_span": "0.10 eV, or 10% of the shifts' mean size"}, "clean_face's_top_atoms'_binding_energies_in_r²SCAN_eV": ["W bonded to 10 W, 0.0 Å deep: 31.16", "W bonded to 14 W, 2.2 Å deep: 31.40"], "structure": {"about": "In Å, with z along the outward normal. The atoms with lines are numbered, and the rest of the species and the slab's nearest atoms follow.", "cell_ang": [[10.951, 0.0, 0.0], [-3.65, 10.325, 0.0], [0.0, 0.0, 21.0]], "atoms": ["Si1 0.00 0.00 0.00", "W2 0.68 1.51 -1.86", "W3 4.34 -1.13 -1.90", "H -1.36 -1.13 -0.06", "H -0.04 0.03 1.48", "H 0.68 1.63 -0.05", "W -1.16 -1.15 -1.86", "H 3.08 -0.25 -0.79", "W 1.59 -1.14 -1.82", "W 3.41 -2.41 -4.07", "W 5.25 0.16 -4.08", "W -0.24 4.06 -1.92", "W 7.05 -1.13 -1.92", "W 5.24 -3.70 -1.91", "W 1.61 2.76 -4.09", "W 3.44 1.47 -1.91", "W -2.07 1.47 -1.89", "W -0.22 0.16 -4.10", "W -1.14 2.74 -4.07", "W 2.51 0.17 -4.06", "W 6.16 -2.42 -4.08", "W 2.51 4.04 -1.93", "W 2.51 -3.70 -1.91", "W 6.18 1.44 -1.92", "W -0.21 -3.72 -1.93", "W 7.99 -3.72 -1.93"]}, "run_times": ["the ground state of a slab in VASP, in PBEsol and then RPBE and then r²SCAN (69 atoms): 3,154 s on 16 vCPUs (AMD EPYC).", "a core hole of a slab in VASP, in PBEsol and then RPBE and then r²SCAN, 3 runs (69 atoms): 4,917 to 10,187 s each on 16 vCPUs (AMD EPYC)."]}